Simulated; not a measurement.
{"formula": "C5H6N2O5", "space_group": "P-1", "property": "refractive index and optical absorption", "method": {"name": "r²SCAN+rVV10 by independent particles, moved to HSE06's gap, without excitons, local fields, phonons or spin–orbit coupling", "program": "dft", "known_error": "In our tests on three crystals of molecules or rare-gas atoms the refractive index was 6 to 9% too high, partly because their relaxed cells are denser than the measured ones."}, "notes": ["Local fields, which are strong in a molecule or a molecular ion, would lower the index most along its bonds, and can halve the birefringence, though they hardly changed a carbonate's.", "The onsets rest on HSE06's gap, which is too narrow in such crystals, and leave out excitons, which lower a real edge and so take back much of that error, or reverse it. In our two tests, that gap lay 0.3 and 0.4 eV above the measured edge of absorption.", "Coordinates of k are in the reciprocal axes of the conventional cell.", "The remaining notes are on the crystal's structure and ground state.", "In a crystal of molecules, the gap in r²SCAN+rVV10 was typically 35 to 45% narrower than by G₀W₀ in our tests."], "structure": {"cell": {"a": 5.796, "b": 6.561, "c": 9.29, "alpha": 76.93, "beta": 73.27, "gamma": 70.72}, "sites": [["C", "2i", 0.0089, 0.0154, 0.2362], ["C", "2i", 0.0433, 0.141, 0.0984], ["C", "2i", 0.1732, 0.71, 0.9502], ["C", "2i", 0.2166, 0.8441, 0.2968], ["C", "2i", 0.436, 0.8237, 0.7075], ["H", "2i", 0.0591, 0.4601, 0.753], ["H", "2i", 0.2058, 0.5277, 0.5843], ["H", "2i", 0.2282, 0.1283, 0.0251], ["H", "2i", 0.2435, 0.064, 0.5653], ["H", "2i", 0.4394, 0.4011, 0.1191], ["H", "2i", 0.4281, 0.2943, 0.7406], ["O", "2i", 0.1684, 0.588, 0.0746], ["O", "2i", 0.1685, 0.7353, 0.4205], ["O", "2i", 0.2227, 0.4629, 0.687], ["O", "2i", 0.3543, 0.2002, 0.3778], ["O", "2i", 0.4397, 0.8249, 0.2066], ["N", "2i", 0.2226, 0.9678, 0.6701], ["N", "2i", 0.4004, 0.7087, 0.8512]], "relaxed_in": "r²SCAN+rVV10", "starting_structure": "a measured one from the Crystallography Open Database"}, "values": {"refractive_index_at_long_wavelengths": 1.75, "electronic_permittivity": 3.06, "refractive_index_at_589_nm": 1.8, "refractive_index_at_589_nm_by_polarisation": {"at 27° from b": 1.47, "at 31° from a": 1.81, "at 39° from c": 2.08}, "birefringence_at_long_wavelengths": 0.523, "birefringence_at_589_nm": 0.609, "abbe_number": 16, "onset_of_direct_absorption_at_1_per_μm_eV": 3.69, "onset_above_band_gap_eV": 0.15, "onset_of_direct_absorption_at_10_per_μm_eV": 3.7, "direct_absorption_at_589_nm_per_μm": 0, "efficiency_of_an_ideal_solar_cell_0.5_μm_thick_by_direct_absorption_percent": 0.6}, "ground_state": {"method": "r²SCAN+rVV10", "program": "dft", "energy_above_hull_meV_per_atom": 97, "magnetic_order": "none"}, "notes_on_the_results": {"notes": ["Every transition is moved up by 0.82 eV, which makes the least direct gap 3.69 eV, as in HSE06. The band gap in HSE06 is 3.53 eV, and without phonons nothing is absorbed between the two.", "The transition across r²SCAN+rVV10's least direct gap, at a point near k = (0.1, 0.46, 0.03), is allowed: its Kane energy 2|p|²/m is 1.16 eV, as a mean over polarisations.", "Some polarisation reaches 1 per μm at 3.69 eV, and at 4.19 eV all of them do, a spread of 0.50 eV. The first polarisation lies at 30° from c and the last at 54° from a, 88° apart.", "Up to 11 eV, the mean ε₂, smoothed by 0.1 eV, has peaks of 3.1 at 3.9 eV, 3.8 at 6.3 eV, 2.9 at 7.1 eV and 1.4 at 9.3 eV.", "The remaining notes are on the crystal's structure and ground state.", "Its volume ends 8% smaller than in the measured structure from which it began. The calculation leaves out thermal and zero-point expansion."]}, "run_times": {"this_property": ["HSE06 single point with band energies (36 atoms, 32 k-points, bands at 5 k-points): 19 s on 16 vCPUs (AMD EPYC).", "r²SCAN+rVV10 single point with independent-particle optics (36 atoms, 60 k-points, 148 bands, k·p interpolation between the k-points): 18 s on 16 vCPUs (AMD EPYC).", "r²SCAN+rVV10 single point with independent-particle optics (36 atoms, 60 k-points, 1 k-point for the optics, 50 empty bands): 22 s on 16 vCPUs (Intel Xeon).", "Together these used 16 vCPU-minutes."]}}